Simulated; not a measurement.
{"formula": "RbPtIrO6", "space_group": "P312", "property": "relaxed structure and formation energy", "method": {"name": "r²SCAN", "program": "our DFT code", "known_error": "On oxides and halides in our tests, it missed measured formation enthalpies by 0.07 eV per atom and volumes by 1% on average. Its competing phases and elements may have used any of our builds. Put on one zero, their energies agreed within 0.13 meV per atom in nine of ten, but about one magnetic run in fifty ended in another state."}, "notes": ["A learned potential took the relaxation's first steps, and DFT finished it. No distortion of lower symmetry was looked for, except any that an order of spins or orbitals brings, so the crystal may be unstable against one.", "The values with spin–orbit coupling rest on a further run, with no atom moved. All the others leave it out. In our tests on six compounds, our DFT code and VASP differed by 0.01 eV per atom on average in the coupling's effect on the formation energy. The states at the Fermi level that it has with the coupling are averaged over about 0.1 eV.", "The hull is built from a list of measured and predicted phases of these elements, in the same method. Most of those were relaxed by a learned potential and then loosely by DFT, which in a few left the potential's cell as it was.", "In our tests the cohesive energies of 22 transition metals missed by 0.4 eV per atom on average, and a compound carries its elements' errors in proportion.", "The formation energy is relative to bcc Rb, fcc Pt, fcc Ir and O₂ molecules.", "Our list of phases has no other structure of this formula, so none was compared.", "With spin–orbit coupling a gap in r²SCAN is usually too narrow, so it needn't be nearer the real one than the gap without."], "caution": "Some of these results are doubtful; see the notes after them.", "structure": {"cell": {"a": 5.273, "c": 6.154}, "sites": [["Rb", "1a", 0, 0, 0], ["Pt", "1d", "1/3", "2/3", 0.5], ["Ir", "1f", "2/3", "1/3", 0.5], ["O", "6l", 0.3994, 0.0073, 0.6748]], "relaxed_in": "r²SCAN", "before_relaxation": {"source": "a calculated one from the Alexandria database", "space_group": "P312", "cell": {"a": 5.358, "c": 6.225}, "sites": [["Rb", "1a", 0, 0, 0], ["Pt", "1d", "1/3", "2/3", 0.5], ["Ir", "1f", "2/3", "1/3", 0.5], ["O", "6l", 0.4012, 0.0075, 0.6755]]}}, "values": {"formation_energy_eV_per_atom": -0.841, "energy_above_hull_meV_per_atom": 43, "cohesive_energy_eV_per_atom": 4.24, "band_gap_eV": 0.19, "gap_is_direct": false, "least_direct_gap_eV": 0.21, "density_g_per_cm3": 6.37, "volume_Å3_per_atom": 16.47, "magnetic_order": "none", "list_of_orders": [{"order": "parallel spins (0.7 μB on Ir)", "energy_meV_per_magnetic_atom": 0}, {"order": "spins opposed in none of the Ir–Ir pairs at 5.25 Å and all at 6.22 Å (0.7 μB on Ir)", "energy_meV_per_magnetic_atom": 1.7}, {"order": "spins opposed in 1/3 of the Ir–Ir pairs at 5.25 Å and none at 6.22 Å (0.7 μB on Ir)", "energy_meV_per_magnetic_atom": 17.4}, {"order": "spins opposed in 2/3 of the Ir–Ir pairs at 5.25 Å and none at 6.22 Å (0.7 μB on Ir)", "energy_meV_per_magnetic_atom": 31}], "formation_energy_with_spin_orbit_eV_per_atom": -0.876, "band_gap_with_spin_orbit_eV": 0.0, "states_at_fermi_level_with_spin_orbit_per_eV_per_atom": 0.07, "dimensions_of_bonding": 3, "is_polar": false, "nearest_neighbours_Å": {"Ir–O": 1.92, "Pt–O": 1.97, "Rb–O": 2.89}, "neighbours": {"Rb": "6 O at 2.89 Å [RbO₆ octahedron, angles 77 to 103°]", "Pt": "6 O at 1.97 Å [PtO₆ octahedron, angles 76 to 101°]", "Ir": "6 O at 1.92 Å [IrO₆ octahedron, angles 78 to 101°]", "O": "1 Ir at 1.92 Å, 1 Pt at 1.97 Å (Ir–O–Pt 103°) and 1 Rb at 2.89 Å"}, "shortest_distances_of_other_pairs_Å": {"Pt–Ir": 3.04}, "lowest_mixture_of_other_formulas": [{"formula": "RbIr2O6", "space_group": "Fd-3m", "share_of_atoms": 0.5, "formation_energy_eV_per_atom": -1.016, "structure_is_from": "OQMD"}, {"formula": "Rb2Pt3O8", "space_group": "C2/m", "share_of_atoms": 0.361, "formation_energy_eV_per_atom": -0.892, "structure_is_from": "Alexandria"}, {"formula": "PtO2", "space_group": "Pnnm", "share_of_atoms": 0.083, "formation_energy_eV_per_atom": -0.625, "structure_is_from": "the Materials Project"}, {"formula": "O2", "space_group": "C2/m", "share_of_atoms": 0.056, "formation_energy_eV_per_atom": -0.028, "structure_is_from": "the Materials Project"}], "energy_above_that_mixture_meV_per_atom": 43}, "notes_on_the_results": {"notes": ["With a gap as narrow as this crystal's, r²SCAN can put the wrong valley lowest, as it does in Ge.", "Through its 6 O, Pt shares edges with 3 Ir. Through its 6 O, Ir shares edges with 3 Pt. That count leaves out Rb.", "This is the lowest state found from 14 collinear starts. The list's distances and energies, per Ir, are from rougher runs with fewer k-points, on the structure relaxed from parallel spins. With the two compared states relaxed and with the full k-points, this state lies 33 meV per Ir below parallel spins. The list leaves out further states, from +33 up.", "The band gap is indirect, from A to a point near k = (0, 0, 0.26). At their nearest, the two edges' k-points lie 0.25 Å⁻¹ apart. The least direct gap lies at a point near k = (0, 0, 0.44). Here k is in the reciprocal axes of the conventional cell.", "With spin–orbit coupling any gap is at most 0.03 eV.", "In r²SCAN, a gap as narrow as this crystal's is often half the real one, or less."]}, "run_times": {"relaxation_and_ground_state": ["The learned potential PET-MAD, first guess at the structure, which DFT may not use (9 atoms): 11 s on 4 vCPUs (AMD EPYC).", "Our DFT code, r²SCAN single point, 17 runs: from 9 s (9 atoms, 81 k-points) to 32 s (18 atoms, 75 k-points, spin-polarised, light settings) on 4 vCPUs (Intel Xeon), summing to 4.8 min.", "Our DFT code, r²SCAN single point, 10 runs (spin-polarised): from 6 s (18 atoms, 96 k-points, light settings) to 36 s (18 atoms, 324 k-points) on 16 vCPUs, summing to 2.5 min.", "Our DFT code, r²SCAN relaxation, 4 runs (9 atoms): from 13 s (294 k-points, spin-polarised, 4 steps) to 52 s (576 k-points, spin-polarised, 3 steps) on 16 vCPUs (Intel Xeon), summing to 2.3 min.", "Our DFT code, r²SCAN single point with band energies, 2 runs (9 atoms, 180 k-points): 11 s (bands at 16 k-points) and 37 s (bands at 114 k-points) on 4 vCPUs (Intel Xeon).", "Our DFT code, r²SCAN+SOC single point with band energies (9 atoms, 81 k-points, bands at 12 k-points): 24 s on 4 vCPUs (Intel Xeon).", "Our DFT code, r²SCAN+SOC single point with density of states (9 atoms, 180 k-points, 1,440-point k-mesh for the density of states): 38 s on 16 vCPUs (AMD EPYC).", "Together these used 1.9 vCPU-hours."]}}